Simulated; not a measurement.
{"formula": "Cu2CdGeS4", "space_group": "I-42m", "property": "Seebeck coefficient against doping and temperature", "of": {"carriers": "holes"}, "method": {"name": "Boltzmann equation at a constant relaxation time, on r²SCAN's bands with spin–orbit coupling", "program": "The DFT code and BoltzTraP2 26.3.1", "known_error": "In our tests on 18 doped crystals with gaps under 1 eV in r²SCAN, it missed 76 measured coefficients by 24 μV/K in the median, and nine in ten by under 100."}, "notes": ["BoltzTraP2 interpolated the bands from 172 k-points that symmetry leaves distinct, and misses further points near the edges by about 2 meV.", "Each mass is that of one parabolic band with as many holes and the same conductivity or Seebeck coefficient. Those are of the holes alone, and count the undoped crystal's own among them.", "The values without an axis are for grains of all orientations side by side.", "While one sign of carrier conducts, the coefficient depends on how the relaxation time changes with energy, and not on its length. The second set of values has scattering in proportion to the density of states, which in doped crystals missed measurements by more, nearly always falling short, and sometimes had the wrong sign.", "Doping only moves the Fermi level in the static crystal's bands, which is crude at 10²¹ per cm³. Phonon drag and polarons are left out, and whether the crystal can be so doped or so heated isn't calculated.", "The remaining notes are on the crystal's structure and ground state.", "r²SCAN puts Cu's and Ag's filled d levels too high, so such a compound's gap is typically 0.6 to 1.1 eV too narrow, and can close."], "caution": "Some of these results are doubtful; see the notes after them.", "values": {"net_doping_per_cm3": [1e+18, 1e+19, 1e+20, 1e+21], "seebeck_coefficient_microvolt_per_K": {"300 K": [600, 404, 224, 78], "600 K": [704, 512, 317, 142], "900 K": [61, 547, 374, 188]}, "seebeck_coefficient_with_scattering_by_density_of_states_microvolt_per_K": {"300 K": [461, 273, 135, 44], "600 K": [383, 415, 232, 81], "900 K": [-437, -96, 279, 116]}, "seebeck_coefficient_by_axis_microvolt_per_K": {"a": {"300 K": [598, 402, 224, 80], "600 K": [708, 515, 321, 148], "900 K": [90, 555, 380, 195]}, "c": {"300 K": [604, 409, 225, 73], "600 K": [697, 505, 310, 130], "900 K": [6, 529, 359, 172]}}, "conductivity_over_relaxation_time_1e18_per_ohm_m_s": {"300 K": [0.027, 0.27, 2.7, 26], "600 K": [0.026, 0.26, 2.6, 24], "900 K": [0.063, 0.24, 2.3, 22]}, "conductivity_over_relaxation_time_by_axis_1e18_per_ohm_m_s": {"a": {"300 K": [0.027, 0.27, 2.7, 27], "600 K": [0.026, 0.26, 2.6, 25], "900 K": [0.063, 0.25, 2.4, 23]}, "c": {"300 K": [0.026, 0.26, 2.7, 26], "600 K": [0.025, 0.25, 2.5, 23], "900 K": [0.064, 0.22, 2.1, 19]}}, "undoped_seebeck_coefficient_microvolt_per_K": {"600 K": -420, "900 K": -268}, "undoped_seebeck_coefficient_with_scattering_by_density_of_states_microvolt_per_K": {"600 K": -598, "900 K": -382}, "undoped_seebeck_coefficient_by_axis_microvolt_per_K": {"a": {"600 K": -407, "900 K": -255}, "c": {"600 K": -444, "900 K": -293}}, "undoped_conductivity_over_relaxation_time_1e18_per_ohm_m_s": {"600 K": 0.0042, "900 K": 0.088}, "undoped_conductivity_over_relaxation_time_by_axis_1e18_per_ohm_m_s": {"a": {"600 K": 0.004, "900 K": 0.085}, "c": {"600 K": 0.0045, "900 K": 0.093}}, "undoped_carriers_of_each_sign_per_cm3": {"600 K": 2.4e+16, "900 K": 5.7e+17}, "fermi_level_below_the_valence_band_top_eV": {"300 K": [-0.09, -0.03, 0.04, 0.16], "600 K": [-0.27, -0.15, -0.02, 0.14], "900 K": [-0.45, -0.29, -0.11, 0.1]}, "conductivity_mass_in_electron_masses": {"300 K": [1.1, 1.1, 1.1, 1.1], "600 K": [1.1, 1.1, 1.1, 1.2], "900 K": [1.2, 1.2, 1.2, 1.3]}, "seebeck_mass_in_electron_masses": {"300 K": [2.3, 2.3, 2.5, 2.7], "600 K": [2.7, 2.7, 2.7, 2.8], "900 K": [2.8, 2.8, 2.8, 2.9]}, "highest_power_factor_over_relaxation_time_1e10_W_per_m_K2_s": {"300 K": 18, "600 K": 49, "900 K": 76}, "doping_at_that_power_factor_per_cm3": {"300 K": 4e+20, "600 K": 1e+21, "900 K": 1e+21}, "seebeck_coefficient_at_that_power_factor_microvolt_per_K": {"300 K": 123, "600 K": 142, "900 K": 188}, "gap_of_these_bands_eV": 0.74}, "structure": {"cell": {"a": 5.495, "c": 10.474}, "sites": [["Cu", "4d", 0, 0.5, 0.25], ["Cd", "2a", 0, 0, 0], ["Ge", "2b", 0, 0, 0.5], ["S", "8i", 0.2267, 0.2267, 0.3663]], "relaxed_in": "r²SCAN", "starting_structure": "a calculated one from the Alexandria database"}, "ground_state": {"method": "r²SCAN", "program": "dft", "energy_above_hull_meV_per_atom": 0, "magnetic_order": "none"}, "notes_on_the_results": {"notes": ["The undoped crystal's own electrons and holes change the coefficient by 10 μV/K or more up to 10¹⁹ per cm³ at 900 K, and the second set's often at heavier doping and lower temperature too. Those values hang on the gap, and on giving electrons and holes the same relaxation time. r²SCAN usually makes a gap too narrow. HSE06 gives these bands a gap of 1.60 eV.", "The bands have a gap of 0.74 eV, against a gap of 0.76 eV without spin–orbit coupling.", "Within 0.3 eV of their top, the valence bands have maxima at Γ (one valley), at Γ (one valley, 0.05 eV lower) and at Γ (one valley, 0.07 eV lower).", "The undoped values hang on the gap, and the coefficient above all on the assumption that electrons and holes have the same relaxation time. At 600 K they hold only for a perfect crystal, since a real one's defects can outnumber so few carriers. At 300 K the gap is too wide for the sums to give them.", "The highest power factor is sought among the dopings of 10¹⁷ to 10²¹ per cm³ that give the coefficient the carriers' own sign, and leave the Fermi level within 0.5 eV of the gap. At 600 and 900 K it is still rising at one of those limits."]}, "run_times": {"this_property": ["r²SCAN+SOC single point with band energies, 4 runs (8 atoms, 147 k-points): from 9 s (bands at 12 k-points) to 22 s (bands at 82 k-points) on 16 vCPUs (AMD EPYC), summing to 63 s.", "BoltzTraP2, band interpolation and Boltzmann transport (8 atoms, 12 bands, 172 irreducible k-points): 12 s on 4 vCPUs (AMD EPYC).", "BoltzTraP2, band interpolation and search for valleys (8 atoms, 12 bands, 172 irreducible k-points): 12 s on 4 vCPUs (AMD EPYC).", "Together these used 18 vCPU-minutes."]}}